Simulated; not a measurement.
{"formula": "HfTi2V", "space_group": "P4/mmm", "property": "relaxed structure and formation energy", "method": {"name": "r²SCAN", "program": "dft", "known_error": "On magnetic metals in our tests, it missed measured formation enthalpies by 0.08 eV per atom and volumes by 2% on average. Its competing phases and elements may have used any of our builds. Put on one zero, their energies agreed within 0.13 meV per atom in nine of ten, but about one magnetic run in fifty ended in another state."}, "notes": ["A learned potential took the relaxation's first steps, and DFT finished it. No distortion of lower symmetry was looked for, except any that an order of spins or orbitals brings, so the crystal may be unstable against one.", "The values with spin–orbit coupling rest on a further run, with no atom moved and the spins started along c. All the others leave it out.", "The hull is built from a list of measured and predicted phases of these elements, in the same method. Most of those were relaxed by a learned potential and then loosely by DFT, which in a few left the potential's cell as it was.", "In our tests the cohesive energies of 22 transition metals missed by 0.4 eV per atom on average, and a compound carries its elements' errors in proportion.", "The states at the Fermi level are averaged over about 0.1 eV.", "The formation energy is relative to hcp Hf, ω-Ti (lower in r²SCAN than its usual form) and bcc V.", "Our list of phases has no other structure of this formula, so none was compared.", "r²SCAN can give a metal moments that are too large, or that the real one lacks, and can choose the wrong order."], "values": {"formation_energy_eV_per_atom": 0.028, "energy_above_hull_meV_per_atom": 43, "cohesive_energy_eV_per_atom": 5.07, "band_gap_eV": 0.0, "states_at_fermi_level_per_eV_per_atom": 1.1, "unenhanced_sommerfeld_coefficient_mJ_per_K2_per_mol_of_atoms": 2.59, "density_g_per_cm3": 7.5, "volume_Å3_per_atom": 18.01, "magnetic_order": "antiferromagnetic", "kind_of_order_is_decided_in_this_method": true, "net_moment_μB_per_formula_unit": 0.0, "formation_energy_with_spin_orbit_eV_per_atom": 0.021, "band_gap_with_spin_orbit_eV": 0.0, "states_at_fermi_level_with_spin_orbit_per_eV_per_atom": 1.07, "dimensions_of_bonding": 3, "is_polar": false, "nearest_neighbours_Å": {"Ti–V": 2.75, "Hf–Ti": 2.99}, "neighbours": {"Hf": "8 Ti at 2.99 Å, 4 Hf at 3.18 Å and 2 V at 3.56 Å", "Ti": "4 V at 2.75 Å, 4 Hf at 2.99 Å and 5 Ti at 3.18 Å", "V": "8 Ti at 2.75 Å, 4 V at 3.18 Å and 2 Hf at 3.56 Å"}, "lowest_mixture_of_other_formulas": [{"formula": "HfTi2", "space_group": "P6/mmm", "share_of_atoms": 0.562, "formation_energy_eV_per_atom": -0.017, "structure_is_from": "OQMD"}, {"formula": "TiV2", "space_group": "I4/mmm", "share_of_atoms": 0.375, "formation_energy_eV_per_atom": -0.016, "structure_is_from": "Alexandria"}, {"formula": "Hf", "share_of_atoms": 0.062}], "energy_above_that_mixture_meV_per_atom": 43}, "structure": {"cell": {"a": 3.179, "c": 7.13}, "sites": [["Hf", "1a", 0, 0, 0], ["Ti", "2h", 0.5, 0.5, 0.2773], ["V", "1b", 0, 0, 0.5]], "relaxed_in": "r²SCAN", "before_relaxation": {"source": "a calculated one from the Alexandria database", "space_group": "P4/mmm", "cell": {"a": 3.236, "c": 6.671}, "sites": [["Hf", "1a", 0, 0, 0], ["Ti", "2h", 0.5, 0.5, 0.2914], ["V", "1b", 0, 0, 0.5]]}}, "run_times": {"relaxation_and_ground_state": ["The learned potential PET-OMat, first guess at the structure, which DFT may not use (4 atoms): 10 s on 4 vCPUs (AMD EPYC).", "r²SCAN single point, 11 runs: from 6 s (4 atoms, 576 k-points, light settings) to 34 s (16 atoms, 144 k-points, spin-polarised, light settings) on 4 vCPUs (Intel Xeon), summing to 3.3 min.", "r²SCAN single point, 6 runs (spin-polarised): from 10 s (16 atoms, 144 k-points, light settings) to 81 s (16 atoms, 1,024 k-points) on 16 vCPUs, summing to 4.0 min.", "r²SCAN relaxation, 2 runs (4 atoms, 512 k-points, spin-polarised): 15 s (2 steps) and 29 s (8 steps) on 4 vCPUs (Intel Xeon).", "r²SCAN relaxation, 4 runs (spin-polarised): from 8 s (8 atoms, 256 k-points, 5 steps) to 24 s (16 atoms, 128 k-points, 5 steps) on 16 vCPUs, summing to 62 s.", "r²SCAN single point with band energies (8 atoms, 2,048 k-points, bands at 160 k-points, spin-polarised): 21 s on 16 vCPUs (AMD EPYC).", "r²SCAN single point with density of states (8 atoms, 128 k-points, 1,024-point k-mesh for the density of states, spin-polarised): 8 s on 16 vCPUs (AMD EPYC).", "r²SCAN+SOC single point with density of states (8 atoms, 128 k-points, 1,024-point k-mesh for the density of states): 20 s on 16 vCPUs (AMD EPYC).", "Together these used 1.8 vCPU-hours."]}}